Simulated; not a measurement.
{"formula": "TeSe2", "space_group": "P-3m1", "property": "refractive index and optical absorption", "method": {"name": "r²SCAN with spin–orbit coupling, by independent particles, with the shift that would give HSE06's gap without the coupling, and without excitons, local fields or phonons", "program": "dft"}, "notes": ["Optical spectrum by independent particles, in the DFT code with r²SCAN and spin–orbit coupling, on the structure that r²SCAN+rVV10 relaxed, without excitons, local fields or phonons. Each transition is smeared by 0.1 eV, which limits how well an onset is placed.", "The remaining notes are on the crystal's structure and ground state.", "With spin–orbit coupling a gap in r²SCAN+rVV10 is usually too narrow, so it needn't be nearer the real one than the gap without."], "caution": "Some of these results are doubtful; see the notes after them.", "values": {"refractive_index_at_589_nm": null, "onset_of_direct_absorption_at_1_per_μm_eV": null}, "structure": {"cell": {"a": 3.944, "c": 6.107}, "sites": [["Te", "1a", 0, 0, 0], ["Se", "2d", "1/3", "2/3", 0.2727]], "relaxed_in": "r²SCAN+rVV10", "starting_structure": "a calculated one from the Alexandria database"}, "ground_state": {"method": "r²SCAN+rVV10", "program": "dft", "energy_above_hull_meV_per_atom": 12, "magnetic_order": "none"}, "notes_on_the_results": {"notes": ["Since the unshifted direct gap with the coupling is so narrow, none of the figures in these notes is given as a value.", "Every transition is moved up by 0.16 eV, which without the coupling would make the least direct gap 0.33 eV, as in HSE06. The coupling narrows r²SCAN's least direct gap by 0.15 eV, to 0.02 eV, which the shift makes 0.18 eV. It narrows r²SCAN's band gap by 0.15 eV, and the same change turns the 0.33 eV in HSE06 into 0.18 eV.", "Averaged over polarisations, absorption reaches 1 per μm (10⁴ cm⁻¹) at 0.18 eV, which is at the band gap of 0.18 eV, and 10 per μm at 1.03 eV. At 589 nm (2.10 eV) it is 62 per μm.", "All polarisations reach 1 per μm together, at 0.18 eV.", "Up to 7 eV, the mean ε₂ has a peak of 37 at 2.6 eV.", "With the ions held, the mean permittivity is 42.22 in the static limit, for a long-wave index of 6.50 and a birefringence of 0.770. At 589 nm the mean refractive index is 5.05 (4.87 across c and 5.60 along c), with a birefringence of 0.729. That photon's energy lies above the direct gap, so the index there is the real part of a complex one, and can change fast with the wavelength. The mean index doesn't rise from 656 nm to 486, where it is 5.68 and 5.04, so it has no Abbe number.", "Sunlight (AM1.5G) offers 69.0 mA/cm² above the band gap of 0.18 eV, of which a film 500 nm thick on a mirror, with no reflection at its front, absorbs 66.7. With only the radiative loss of a perfect absorber with that gap, the film's efficiency would be 1.0%.", "Without the coupling, by the same functional and shift, absorption would reach 1 per μm at 0.69 eV, which is 0.36 eV above its band gap of 0.33 eV; the spread between polarisations would be 0.30 eV; at 589 nm the absorption would be 58 per μm and the index 5.28; the film's efficiency would be 5.6%.", "Local fields would lower the index and the absorption most for light polarised perpendicular to its layers. The shift exceeds the unshifted direct gap with the coupling, so the strength of the absorption near the edge is uncertain. With the coupling the unshifted direct gap is under 0.15 eV. In this sum one k-point at so narrow a gap stands for its whole cell of the mesh, or is missed, so the absorption near the edge and the permittivity can be out several times over.", "The remaining notes are on the crystal's structure and ground state.", "The crystal lies 12 meV per atom above another structure of this formula, one from the Materials Project in space group C2, whose strongest bonds, judged by their lengths, form chains.", "In r²SCAN+rVV10, a gap as narrow as this crystal's is often half the real one, or less."], "on_the_method": {"known_error": "Our tests don't cover a spectrum that fails its checks."}}, "run_times": {"this_property": ["r²SCAN single point, 2 runs (3 atoms): 4 s (144 k-points) and 6 s (450 k-points) on 4 vCPUs (AMD EPYC).", "r²SCAN single point with band energies, 3 runs (3 atoms, 320 k-points): from 5 s (bands at 3 k-points) to 10 s (bands at 190 k-points) on 4 vCPUs (AMD EPYC), summing to 22 s.", "HSE06 single point with band energies, 3 runs (3 atoms, 240 k-points): from 20 s to 23 s (both of those: bands at 3 k-points) on 16 vCPUs (AMD EPYC), summing to 64 s.", "r²SCAN+SOC single point with band energies (3 atoms, 240 k-points, with a search for the band edges over many further k-points): 8 s on 4 vCPUs (AMD EPYC).", "r²SCAN+SOC ground state and band symmetries (3 atoms, 256 k-points): 9 s on 16 vCPUs (AMD EPYC).", "r²SCAN+SOC single point with independent-particle optics (3 atoms, 700 k-points, 44,800-point k-mesh for the optics, 32 empty bands): 7.8 min on 32 vCPUs (AMD EPYC).", "r²SCAN single point with independent-particle optics (3 atoms, 700 k-points, 44,800-point k-mesh for the optics, 16 empty bands): 80 s on 16 vCPUs (AMD EPYC).", "r²SCAN single point with independent-particle optics (3 atoms, 450 k-points, 16 empty bands): 2.6 min on 4 vCPUs (AMD EPYC).", "Together these used 5.1 vCPU-hours."]}}